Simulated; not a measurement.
{"formula": "UCo2P2", "space_group": "P4/nmm", "property": "orbital make-up of the electronic states", "method": {"name": "r²SCAN, with Löwdin's projections of the states", "program": "our DFT code", "known_error": "In our tests on 61 crystals, our DFT code and VASP agreed within 0.05 eV on a centre and 1 point on a share nine times in ten, but another choice of orbitals often changes a share by 10 to 60% of itself, and typically moves a centre by 0.1 eV, or by 0.3 for an early metal's d and 0.7 for a metal's p."}, "notes": ["Our DFT code projects the states on free atoms' orbitals, made orthogonal by Löwdin's method, and our own script averages over energy, so counts and shares are approximate.", "A shell's centre is the mean energy of the middle 80% of its filled states, over all its element's atoms, and its marks are the means around their 10% and 90% points. Its count includes its share of the bonds, so a formally empty shell has one too.", "Energies are from the Fermi level, and states are counted down to −12 eV, or −17 for U 6d and P 3p. A shell may have gaps between its marks, so its centre is a mean and needn't be a level. Weight in a distant band can pull a mark far out, and the centre too.", "In reality the 5f states of U are much changed by spin–orbit coupling and by correlation, which are left out, so their figures are only a rough guide.", "Densities of states are of both spins, and are converged to about 5%, except beside narrow peaks and in dips. Those at the Fermi level are averaged over about 0.1 eV, so beside a steep edge they take in its tail.", "The rest of the states lies in shells that aren't named, such as most elements' outer s, or in no orbital, as between the atoms. Most metals' empty p shells aren't projected on, so their neighbours' counts and shares take in part of that weight.", "The d shell of U is wide enough to take in part of the neighbours' states, so its weight in the filled states and at the Fermi level can be too high.", "The remaining notes are on the crystal's structure and ground state.", "A partly filled 5f shell has several states in r²SCAN, and a calculation can end in one that is up to 0.1 eV per atom above the lowest, with another gap and another ranking of the magnetic orders. In our tests, r²SCAN's volumes for metals with moments on uranium ran from 4% too small to 7% too large.", "DFT can miss strong correlation in the 5f bands of uranium, so the real states at the Fermi level may be quite different.", "r²SCAN can give a metal moments that are too large, or that the real one lacks, and can choose the wrong order."], "caution": "The crystal's structure or ground state is in some doubt; see the notes after the results.", "structure": {"origin_choice": 2, "cell": {"a": 3.979, "c": 8.792}, "sites": [["U", "2c", 0.25, 0.25, 0.249], ["Co", "2a", 0.75, 0.25, 0], ["Co", "2c", 0.25, 0.25, 0.6098], ["P", "2b", 0.75, 0.25, 0.5], ["P", "2c", 0.25, 0.25, 0.8643]], "relaxed_in": "r²SCAN", "starting_structure": "a calculated one from the Materials Project"}, "values": {"filled_shells": {"U 6d": {"electrons_per_atom": 3.1, "centre_eV": null, "lower_mark_eV": null, "upper_mark_eV": -0.9}, "U 5f": {"electrons_per_atom": 3.0, "centre_eV": -0.99, "lower_mark_eV": -3.3, "upper_mark_eV": -0.2}, "Co 3d": {"electrons_per_atom": 7.9, "centre_eV": -2.36, "lower_mark_eV": -4.9, "upper_mark_eV": -1.0}, "P 3p": {"electrons_per_atom": 3.5, "centre_eV": -4.79, "lower_mark_eV": -7.0, "upper_mark_eV": -1.7}}, "states_at_the_fermi_level_per_eV_per_atom": 0.43, "mean_states_per_eV_per_atom_in_ranges_from_the_fermi_level": {"−1.5 to 0 eV": 1.01, "−0.3 to 0 eV": 0.52, "0 to 0.3 eV": 0.46, "0 to 1.5 eV": 1.08}, "shares_at_the_fermi_level_percent": {"U 5f": 44, "Co 3d": 28, "P 3p": 12, "U 6d": 11, "the rest": 5}, "states_at_the_fermi_level_per_eV_per_atom_of_its_element": {"U 6d": 0.24, "U 5f": 0.93, "Co 3d": 0.3, "P 3p": 0.12}}, "ground_state": {"method": "r²SCAN", "program": "our DFT code", "energy_above_hull_meV_per_atom": 0, "magnetic_order": "antiferromagnetic", "kind_of_order_is_decided_in_this_method": false}, "notes_on_the_results": {"notes": ["Part of U 6d lies far down, among the s bands, which pull its lower mark down to −11.1 eV, and can pull its centre too, which comes out at −4.09 eV, so neither is given as a value.", "Within 1.5 eV of the Fermi level the density of states, per eV and atom and averaged over about 0.1 eV, is highest (2.02) at +1.40 eV. Within 1.5 eV of the Fermi level it is lowest (0.39) at +0.10 eV.", "The remaining notes are on the crystal's structure and ground state.", "The ground state's moments on uranium are the spins alone, without the orbital moments that spin–orbit coupling brings. The real moments on uranium, and their order, may be quite different, and in many such metals they vanish.", "The magnetic order is undecided, since the lowest states are too close to rank with confidence."]}, "run_times": {"this_property": ["Our DFT code, r²SCAN single point with density of states (20 atoms, 243 k-points, 1,156-point k-mesh for the density of states, spin-polarised): 97 s on 16 vCPUs (AMD EPYC)."]}}